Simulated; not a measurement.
{"formula": "HfZr2N4", "space_group": "Cmcm", "property": "Seebeck coefficient against doping and temperature", "of": {"carriers": "holes"}, "method": {"name": "Boltzmann equation at a constant relaxation time, on r²SCAN's bands with spin–orbit coupling", "program": "The DFT code and BoltzTraP2 26.3.1", "known_error": "In our tests on 18 doped crystals with gaps under 1 eV in r²SCAN, it missed 76 measured coefficients by 24 μV/K in the median, and nine in ten by under 100. Our checks add no k-points between the lines that a note describes, so a value can occasionally be off by several times what they show, above all where many bands cross near an edge, as in a supercell."}, "notes": ["The undoped values hang on the gap, and the coefficient above all on the assumption that electrons and holes have the same relaxation time.", "Each mass is that of one parabolic band with as many holes and the same conductivity or Seebeck coefficient. Those are of the holes alone, and count the undoped crystal's own among them.", "The values without an axis are for grains of all orientations side by side.", "While one sign of carrier conducts, the coefficient depends on how the relaxation time changes with energy, and not on its length. The second set of values has scattering in proportion to the density of states, which in doped crystals missed measurements by more, nearly always falling short, and sometimes had the wrong sign.", "The highest power factor is sought among the dopings of 10¹⁷ to 10²¹ per cm³ that give the coefficient the carriers' own sign, and leave the Fermi level within 0.5 eV of the gap.", "Doping only moves the Fermi level in the static crystal's bands, which is crude at 10²¹ per cm³. Phonon drag and polarons are left out, and whether the crystal can be so doped or so heated isn't calculated."], "caution": "Some of these results are doubtful; see the notes after them.", "structure": {"cell": {"a": 3.112, "b": 10.432, "c": 10.482}, "sites": [["Hf", "4c", 0, 0.1163, 0.25], ["Zr", "8f", 0, 0.3686, 0.0742], ["N", "4a", 0, 0, 0], ["N", "4c", 0, 0.4769, 0.25], ["N", "8f", 0, 0.271, 0.6224]], "relaxed_in": "r²SCAN", "starting_structure": "a calculated one from the Alexandria database"}, "values": {"net_doping_per_cm3": [1e+18, 1e+19, 1e+20, 1e+21], "seebeck_coefficient_microvolt_per_K": {"300 K": [480, 327, 157, 43], "600 K": [-52, 189, 236, 86], "900 K": [-48, 2, 228, 124]}, "seebeck_coefficient_with_scattering_by_density_of_states_microvolt_per_K": {"300 K": [359, 250, 101, 22], "600 K": [-185, -9, 171, 46], "900 K": [-148, -127, 100, 68]}, "seebeck_coefficient_by_axis_microvolt_per_K": {"a": {"300 K": [348, 303, 158, 60], "600 K": [-299, -123, 247, 116], "900 K": [-239, -218, 114, 161]}, "b": {"300 K": [421, 318, 153, 43], "600 K": [-184, 42, 231, 95], "900 K": [-140, -103, 185, 142]}, "c": {"300 K": [512, 332, 158, 40], "600 K": [185, 323, 235, 79], "900 K": [152, 191, 260, 112]}}, "conductivity_over_relaxation_time_1e18_per_ohm_m_s": {"300 K": [0.035, 0.33, 3.1, 26], "600 K": [0.44, 0.49, 2.9, 26], "900 K": [1.8, 1.8, 3.1, 25]}, "conductivity_over_relaxation_time_by_axis_1e18_per_ohm_m_s": {"a": {"300 K": [0.012, 0.1, 0.82, 10], "600 K": [0.42, 0.29, 0.91, 11], "900 K": [1.9, 1.7, 1.4, 11]}, "b": {"300 K": [0.015, 0.13, 1.2, 10], "600 K": [0.29, 0.25, 1.1, 9.9], "900 K": [1.1, 1.1, 1.3, 10]}, "c": {"300 K": [0.077, 0.75, 7.2, 59], "600 K": [0.6, 0.94, 6.7, 57], "900 K": [2.4, 2.6, 6.7, 53]}}, "undoped_seebeck_coefficient_microvolt_per_K": {"300 K": -173, "600 K": -83, "900 K": -53}, "undoped_seebeck_coefficient_with_scattering_by_density_of_states_microvolt_per_K": {"300 K": -345, "600 K": -199, "900 K": -150}, "undoped_seebeck_coefficient_by_axis_microvolt_per_K": {"a": {"300 K": -476, "600 K": -309, "900 K": -241}, "b": {"300 K": -374, "600 K": -203, "900 K": -143}, "c": {"300 K": 181, "600 K": 156, "900 K": 147}}, "undoped_conductivity_over_relaxation_time_1e18_per_ohm_m_s": {"300 K": 0.013, "600 K": 0.45, "900 K": 1.8}, "undoped_conductivity_over_relaxation_time_by_axis_1e18_per_ohm_m_s": {"a": {"300 K": 0.012, "600 K": 0.45, "900 K": 2.0}, "b": {"300 K": 0.0099, "600 K": 0.3, "900 K": 1.2}, "c": {"300 K": 0.016, "600 K": 0.58, "900 K": 2.4}}, "undoped_carriers_of_each_sign_per_cm3": {"300 K": 1.3e+17, "600 K": 5.3e+18, "900 K": 2.4e+19}, "fermi_level_below_the_valence_band_top_eV": {"300 K": [-0.09, -0.02, 0.05, 0.24], "600 K": [-0.15, -0.11, 0.01, 0.23], "900 K": [-0.16, -0.15, -0.04, 0.21]}, "conductivity_mass_in_electron_masses": {"300 K": [0.85, 0.86, 0.91, 1.1], "600 K": [0.95, 0.95, 0.97, 1.1], "900 K": [1.0, 1.0, 1.0, 1.1]}, "seebeck_mass_in_electron_masses": {"300 K": [1.2, 1.3, 1.4, 1.5], "600 K": [1.4, 1.4, 1.4, 1.5], "900 K": [1.5, 1.5, 1.5, 1.6]}, "highest_power_factor_over_relaxation_time_1e10_W_per_m_K2_s": {"300 K": 8.0, "600 K": 21, "900 K": 38}, "doping_at_that_power_factor_per_cm3": {"300 K": 2e+20, "600 K": 4e+20, "900 K": 9e+20}, "seebeck_coefficient_at_that_power_factor_microvolt_per_K": {"300 K": 122, "600 K": 139, "900 K": 130}, "gap_of_these_bands_eV": 0.26}, "ground_state": {"method": "r²SCAN", "program": "dft", "energy_above_hull_meV_per_atom": 59, "magnetic_order": "none"}, "notes_on_the_results": {"notes": ["The undoped crystal's own electrons and holes change the coefficient by 10 μV/K or more up to 10¹⁸ per cm³ at 300 K, up to 10¹⁹ at 600 K and up to 10²⁰ at 900 K, and the second set's often at heavier doping and lower temperature too. Those values, of which some even have their sign reversed, hang on the gap, and on giving electrons and holes the same relaxation time. r²SCAN usually makes a gap too narrow. HSE06 gives these bands a gap of 0.71 eV.", "The bands have a gap of 0.26 eV, against a gap of 0.26 eV without spin–orbit coupling.", "Within 0.3 eV of their top, the valence bands have maxima at Γ (one valley).", "The sums count the calculated bands' states within 1.2 eV of the band edges, with BoltzTraP2's limit on the Fermi function's argument (fd._FD_XMAX) set to 60. For the second set, our script finds the mean squared velocity at each energy in bins of 0.005 meV, on up to eight randomly shifted k-meshes.", "BoltzTraP2 interpolated the bands from 793 k-points that symmetry leaves distinct, and misses further points near the edges by about 1 meV. The crystal's lattice planes lie up to 10.5 Å apart, so each k-point near a band edge was put on a line of 12 across the zone, at right angles to those planes. As a check, the sums were repeated with lines of half as many, and with a Fourier series that is smoother from one line to the next, and on a coarser mesh of the interpolated bands, each time with other random shifts. That changes the given tables of Seebeck coefficients and conductivities by 3% or less, with a coefficient's size taken as at least 86 μV/K and at most 500.", "The remaining notes are on the crystal's structure and ground state.", "In r²SCAN, a gap as narrow as this crystal's is often half the real one, or less."]}, "run_times": {"this_property": ["r²SCAN+SOC single point with band energies, 3 runs (14 atoms, 108 k-points): from 25 s (bands at 54 k-points) to 41 s (bands at 139 k-points) on 16 vCPUs (AMD EPYC), summing to 1.8 min.", "r²SCAN+SOC single point with band energies, 2 runs (14 atoms, 108 k-points): 54 s (bands at 239 k-points) and 62 s (bands at 238 k-points) on 16 vCPUs (Intel Xeon).", "BoltzTraP2, band interpolation and Boltzmann transport, 4 runs (14 atoms, 8 bands): from 14 s to 27 s (both of those: 793 irreducible k-points) on 4 vCPUs, summing to 72 s.", "BoltzTraP2, band interpolation and search for valleys (14 atoms, 8 bands, 322 irreducible k-points): 4 s on 4 vCPUs (AMD EPYC).", "Together these used 64 vCPU-minutes."]}}